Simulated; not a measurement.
{"property": "formation energy and charge levels of a defect in a 2D semiconductor or insulator", "host": "monolayer GeSe (puckered)", "formula": "GeSe", "defect": "an adatom of Pt", "symbol": "Pt_ad", "series": ["Adatoms on monolayer GeSe, with what is put in changing", "Monolayers with Pt as an adatom, with the host changing"], "method": "Plane-wave PAW DFT in our DFT code, on a free-standing monolayer that repeats only in its plane, with no symmetry and no vibrations. r²SCAN+rVV10 made 115 rough relaxations in a cell of 48 sites at one k-point, from different sites, remade bonds, random moves and net spins, and from the lowest neutral shapes among 120 relaxations in a learned potential. The search had no starts from the learned potential PET-MAD. In 3,051 other cases its starts gave a neutral form over 0.1 eV (4% of a typical gap) below the other first starts' in 1.0%, and such a form of another defect in 2.4%. That test covered only neutral states. r²SCAN+rVV10 relaxed the lowest few at each charge in the main cell of 100 sites at Γ, and HSE06, which has no dispersion here, relaxed the lowest few of those, and each charge's shape at the next. r²SCAN+rVV10 also tried HSE06's lowest. rev-vdW-DF2 relaxed only r²SCAN+rVV10's lowest, or failing that HSE06's. Each of these three functionals has its own lattice, which is held. Forces were brought under 0.025 eV/Å. The charges from −2 to +2 were tried. The screened hybrid is a single point on HSE06's structure. It is r²SCAN with a share of exact exchange that follows the sheet's calculated screening, from 8% at short range to 100% at long range. Spin–orbit coupling is only in the values that name it, which are single points with any moment along the normal. Each listed charge's lowest state in the main cell was tested by our DFT code's search for lower electronic states. A charged cell is corrected to a lone defect by our own form of the dielectric-slab correction (after Komsa and others, Phys. Rev. X 4, 031044), with r²SCAN+rVV10's static polarisabilities and the far atoms' potentials.", "lab_check_and_known_error": "This kind missed its lab check for levels, sites and ionisation energies, and passed it for the type of doping. The levels were measured by tunnelling in Mo and W dichalcogenides on substrates, while these sheets are free, and are themselves uncertain by 0.1 to 0.35 eV. With spin–orbit shifts added, HSE06's one-electron levels missed 21 measured depths by 0.30 eV on average (14% of the gap, against a mark of 10%), mostly by being shallower, and ordered 87% of clearly different pairs rightly. Its charge transition levels missed 12 by 0.29 eV (15%), the screened hybrid's by 0.27 (14%), and both ordered only 55% rightly. HSE06 had the measured type of doping in 24 of 26 cases, and the site, shape or spin in 10 of 14, some of them measured on thicker crystals, and two hosts' ionisation energies missed by 3% on average. Before doubtful measurements were set aside those were 25 of 29, 10 of 15 and, for three hosts, 6%. No formation energy was checked against a measurement. In r²SCAN+rVV10, and mostly in Mo and W dichalcogenides, a cell about twice as large moved formation energies and levels by 0.02 eV on average (under 1% of the mean energy or gap), though a shallow carrier's can move by 0.2. In that functional VASP repeated 49 formation energies to 0.02 eV on average (0.7% of their mean size), and 99 levels to under 0.01 eV (0.3% of the gap). In 59 cases from across this kind, a search with three times the starts found an HSE06 state that was over 0.1 eV lower (4% of a typical gap) at 10 of 195 charges, by up to 0.85 eV, though at none in a Mo or W dichalcogenide.", "definitions": "A defect counts as named while its guests stay near their sites and no other atom leaves its own by most of a bond. Other defects of the same atoms, such as swaps, weren't searched in full. Charge transition levels are thermodynamic, between the lowest shapes and spins found at each charge, and include the weakly screened energy of charging a sheet in vacuum. Of the band gaps, only the screened hybrid's and G₀W₀'s have that energy too, so a level just beyond another method's edge (a negative depth) can be inside a free sheet's gap. The screened hybrid's depths can be a few tenths of an eV too large, as its gap is mostly wider than G₀W₀'s and lacks spin–orbit coupling. A substrate or a dielectric would narrow the gap, and make donors and acceptors shallower. A carrier spreads over the cell if its mean weight on the outer half of the atoms is over 60% of that on all. A charge that is only such a carrier isn't counted, and a method that doesn't hold a charge has no value for its levels. A defect that is positive at mid-gap acts as a donor, and one that is negative as an acceptor, while a neutral one may still be a deep trap. There two charges are given where a level lies within 0.1 eV, and a neutral defect's spread carrier counts as given up. The screening length is 2π times the in-plane polarisability. One-electron levels are Kohn–Sham eigenvalues above that method's valence band, aligned by the far atoms with no charge correction. They're among the ten bands on either side of the last filled one, less those that spread over the cell. Without spin or spin–orbit coupling each holds two electrons. HSE06's solid reservoirs have r²SCAN+rVV10's cells, which are scaled to its own minimum unless they hold layers, chains or molecules. In a limit that is rich in one of the host's elements, the monolayer sets the other's, and no further compound is considered. A method in which the monolayer is unstable against its elements has no such limits. Heights count from the bent sheet, and nearest atoms are in Å from the defect's middle, with z along the normal. Moments are Hirshfeld's. A small v is a vacancy.", "notes": ["HSE06 suits metals poorly, so its formation energies that rest on metallic Pt are less sure, though the levels don't rest on that. In HSE06, r²SCAN+rVV10 and rev-vdW-DF2 that metal has a cohesion of about 4.9, 6.1 and 5.9 eV an atom.", "Pt_ad(+2) fits the model of its charge poorly, so its correction is less sure.", "Pt_ad(+2) ended with another shape in rev-vdW-DF2 than it started with.", "Pt_ad(+1) is counted, in r²SCAN+rVV10 and the runs that start from it, with another shape. There: One Se lies 1.17 Å outwards and 0.83 Å sideways from a site of Se, with 1 Pt at 2.34 Å and 1 Ge at 2.52 Å. From it, that site's other neighbours are 2 Ge at 3.46 and 3.83 Å. One Pt lies 0.13 Å beyond the sheet's outer plane of atoms, in a hollow, with 2 Se at 2.34 and 2.51 Å and 3 Ge at 2.50 Å. The sheet bends by 0.3 Å across the cell.", "Pt_ad(-2) bends or strains the whole cell, so its energy depends on the cell's size.", "Pt_ad(-2) fits the model of its charge poorly, so its correction is less sure.", "At the charge -1 the atoms ended as another defect than HSE06's, or didn't settle, in rev-vdW-DF2, so those values are left out.", "At the charge -2 the atoms ended as another defect than HSE06's, or didn't settle, in rev-vdW-DF2, so those values are left out.", "In the screened hybrid the charge +2 is stable over less than 0.15 eV, which is within the method's error."], "host_values": {"lattice_constants_Å": {"HSE06": [3.798, 4.605], "r²SCAN+rVV10": [3.765, 4.633], "rev-vdW-DF2": [3.96, 4.285]}, "bonds_in_HSE06_Å": {"Ge–Se": [2.52, 2.57]}, "band_gap_eV": {"HSE06": 1.91, "screened hybrid": 2.65, "r²SCAN+rVV10": 1.61, "rev-vdW-DF2": 1.19, "r²SCAN+rVV10 with spin–orbit coupling": 1.57, "G₀W₀ from r²SCAN, on HSE06's structure": 2.65}, "valence_band_from_the_vacuum_eV": {"HSE06": -5.12, "screened hybrid": -5.51, "r²SCAN+rVV10": -4.99, "rev-vdW-DF2": -4.71, "r²SCAN+rVV10 with spin–orbit coupling": -4.97}, "static_screening_length_in_r²SCAN+rVV10_Å": 46.0, "carriers_trapped_by_the_perfect_sheet": {"about": "In the same cells and methods, the sheet with no defect was searched for a pair of holes or of electrons that traps itself, from joined atoms and broken bonds, and in HSE06 for a single carrier, from a few distortions. A positive depth means that they are lower trapped than in the band, and a negative one that the state is metastable. No barrier to trapping was calculated, and none of this was checked against a measurement.", "states": [{"carriers": "an electron", "structure_in_HSE06": "No bond is made or broken. The largest moment is 0.23 μB, on Ge.", "transition": "(0/-1)", "below_the_conduction_band_eV": {"HSE06": -0.34, "screened hybrid": 0.04}}, {"carriers": "two electrons", "structure_in_HSE06": "Of the host's atoms, these have drawn together: Ge–Ge from 3.94 to 2.61 Å, Ge–Se from 3.45 to 2.61 Å and Ge–Se from 3.45 to 2.74 Å. Of the host's atoms, these have drawn apart: Ge–Se from 2.57 to 3.12 Å, Ge–Se from 2.57 to 3.16 Å and Ge–Se from 2.57 to 3.47 Å. The sheet bends by 0.3 Å across the cell.", "transition": "(0/-2)", "below_the_conduction_band_eV": {"HSE06": -0.17, "screened hybrid": 0.22, "r²SCAN+rVV10": -0.33}}]}, "formation_energy_eV_per_formula_unit": {"HSE06": -0.36, "r²SCAN+rVV10": -0.17, "rev-vdW-DF2": -0.29}}, "formation_energy_when_neutral_eV": {"caution": "Some of these results are doubtful; see the notes after them.", "from fcc Pt": {"HSE06": 0.26, "r²SCAN+rVV10": 0.67, "rev-vdW-DF2": 0.94}, "notes_on_the_results": {"caution": ["In HSE06 the neutral adatom has moved one of the sheet's atoms 1.4 Å off its site, so this isn't a plain adatom's value."]}}, "energy_released_as_the_free_neutral_atom_joins_the_sheet_eV": {"HSE06": 4.59, "r²SCAN+rVV10": 5.43, "rev-vdW-DF2": 4.97}, "charge_with_the_Fermi_level_at_mid_gap": {"HSE06": "0", "screened hybrid": "0", "r²SCAN+rVV10": "0"}, "charges_stable_within_the_gap": {"HSE06": [0, -2], "screened hybrid": [2, 0, -2]}, "charge_transition_levels": [{"transition": "(+2/+1)", "caution": "Some of these results are doubtful; see the notes after them.", "from_the_vacuum_eV": {"HSE06": -5.2, "screened hybrid": -5.35, "r²SCAN+rVV10": -5.4, "r²SCAN+rVV10 with spin–orbit coupling": -5.43}, "above_the_valence_band_eV": {"HSE06": -0.09, "screened hybrid": 0.17, "r²SCAN+rVV10": -0.42, "r²SCAN+rVV10 with spin–orbit coupling": -0.46}, "below_the_conduction_band_eV": {"HSE06": 1.99, "screened hybrid": 2.49, "r²SCAN+rVV10": 2.02, "r²SCAN+rVV10 with spin–orbit coupling": 2.03}, "notes_on_the_results": {"caution": ["The defect overlaps its images, so this value depends on the cell's size. In r²SCAN+rVV10 it moves by -0.18 eV from Γ to the zone's boundary. At the charge +1, r²SCAN+rVV10 has another shape or spin than HSE06, and rev-vdW-DF2 starts from that. At the charge +1 the carrier is lower when spread over the cell in HSE06 and r²SCAN+rVV10, where a higher state that holds it is counted. In HSE06 the charge +1 is never the lowest (negative U)."]}}, {"transition": "(+1/0)", "caution": "Some of these results are doubtful; see the notes after them.", "from_the_vacuum_eV": {"HSE06": -5.46, "screened hybrid": -5.56, "r²SCAN+rVV10": -5.51, "r²SCAN+rVV10 with spin–orbit coupling": -5.48}, "above_the_valence_band_eV": {"HSE06": -0.35, "screened hybrid": -0.05, "r²SCAN+rVV10": -0.53, "r²SCAN+rVV10 with spin–orbit coupling": -0.51}, "below_the_conduction_band_eV": {"HSE06": 2.26, "screened hybrid": 2.7, "r²SCAN+rVV10": 2.13, "r²SCAN+rVV10 with spin–orbit coupling": 2.08}, "notes_on_the_results": {"caution": ["In HSE06 the neutral adatom has moved one of the sheet's atoms 1.4 Å off its site, so this level may join two forms. At the charge +1, r²SCAN+rVV10 has another shape or spin than HSE06, and rev-vdW-DF2 starts from that. At the charge +1 the carrier is lower when spread over the cell in HSE06 and r²SCAN+rVV10, where a higher state that holds it is counted. In HSE06 the charge +1 is never the lowest (negative U)."]}}, {"transition": "(0/-1)", "caution": "Some of these results are doubtful; see the notes after them.", "from_the_vacuum_eV": {"HSE06": -3.65, "screened hybrid": -3.76, "r²SCAN+rVV10": -3.74, "r²SCAN+rVV10 with spin–orbit coupling": -3.74}, "above_the_valence_band_eV": {"HSE06": 1.46, "screened hybrid": 1.75, "r²SCAN+rVV10": 1.24, "r²SCAN+rVV10 with spin–orbit coupling": 1.23}, "below_the_conduction_band_eV": {"HSE06": 0.45, "screened hybrid": 0.9, "r²SCAN+rVV10": 0.36, "r²SCAN+rVV10 with spin–orbit coupling": 0.34}, "notes_on_the_results": {"caution": ["In HSE06 the neutral adatom has moved one of the sheet's atoms 1.4 Å off its site, so this isn't a plain adatom's value. In HSE06 the charge -1 is never the lowest (negative U)."]}}, {"transition": "(-1/-2)", "from_the_vacuum_eV": {"HSE06": -3.73, "screened hybrid": -3.77, "r²SCAN+rVV10": -3.73, "r²SCAN+rVV10 with spin–orbit coupling": -3.72}, "above_the_valence_band_eV": {"HSE06": 1.38, "screened hybrid": 1.74, "r²SCAN+rVV10": 1.26, "r²SCAN+rVV10 with spin–orbit coupling": 1.25}, "below_the_conduction_band_eV": {"HSE06": 0.52, "screened hybrid": 0.91, "r²SCAN+rVV10": 0.34, "r²SCAN+rVV10 with spin–orbit coupling": 0.31}, "notes_on_the_results": {"caution": ["In HSE06 the charge -1 is never the lowest (negative U)."]}}, {"transition": "(+2/0)", "caution": "Some of these results are doubtful; see the notes after them.", "from_the_vacuum_eV": {"HSE06": -5.33, "screened hybrid": -5.46, "r²SCAN+rVV10": -5.46, "rev-vdW-DF2": -5.04, "r²SCAN+rVV10 with spin–orbit coupling": -5.46}, "above_the_valence_band_eV": {"HSE06": -0.22, "screened hybrid": 0.06, "r²SCAN+rVV10": -0.47, "rev-vdW-DF2": -0.33, "r²SCAN+rVV10 with spin–orbit coupling": -0.49}, "below_the_conduction_band_eV": {"HSE06": 2.12, "screened hybrid": 2.6, "r²SCAN+rVV10": 2.08, "rev-vdW-DF2": 1.52, "r²SCAN+rVV10 with spin–orbit coupling": 2.05}, "notes_on_the_results": {"caution": ["In HSE06 the neutral adatom has moved one of the sheet's atoms 1.4 Å off its site, so this level may join two forms."]}}, {"transition": "(0/-2)", "caution": "Some of these results are doubtful; see the notes after them.", "from_the_vacuum_eV": {"HSE06": -3.69, "screened hybrid": -3.77, "r²SCAN+rVV10": -3.73, "r²SCAN+rVV10 with spin–orbit coupling": -3.73}, "above_the_valence_band_eV": {"HSE06": 1.42, "screened hybrid": 1.75, "r²SCAN+rVV10": 1.25, "r²SCAN+rVV10 with spin–orbit coupling": 1.24}, "below_the_conduction_band_eV": {"HSE06": 0.49, "screened hybrid": 0.91, "r²SCAN+rVV10": 0.35, "r²SCAN+rVV10 with spin–orbit coupling": 0.33}, "notes_on_the_results": {"caution": ["In HSE06 the neutral adatom has moved one of the sheet's atoms 1.4 Å off its site, so this isn't a plain adatom's value."]}}], "agreement_of_the_methods": "HSE06, r²SCAN+rVV10 and rev-vdW-DF2 agree on the sign of the formation energy from the elements, and span 0.68 eV, or 72% of the largest. HSE06, screened hybrid and r²SCAN+rVV10 agree on its charge at mid-gap. From the vacuum, the 3 functionals' (+2/+1) levels span 0.20 eV, or 10% of HSE06's gap. From the vacuum, the 3 functionals' (+1/0) levels span 0.10 eV, or 5% of HSE06's gap. From the vacuum, the 3 functionals' (0/-1) levels span 0.11 eV, or 6% of HSE06's gap. From the vacuum, the 3 functionals' (-1/-2) levels span 0.04 eV, or 2% of HSE06's gap. From the vacuum, the 4 functionals' (+2/0) levels span 0.42 eV, or 22% of HSE06's gap. From the vacuum, the 3 functionals' (0/-2) levels span 0.08 eV, or 4% of HSE06's gap.", "states": [{"charge": 2, "method": "HSE06", "net_spin_μB": 0, "structure": "One Pt lies 0.30 Å beyond the sheet's outer plane of atoms, in a hollow, with 2 Ge at 2.38 Å and 2 Se at 2.44 Å. Of the host's atoms, these have drawn together: Ge–Se from 3.45 to 2.64 Å and Ge–Se from 3.45 to 2.65 Å. Of the host's atoms, these have drawn apart: Ge–Se from 2.57 to 3.36 Å and Ge–Se from 2.57 to 3.37 Å. The sheet bends by 0.4 Å across the cell.", "Bader_charges_e": ["Pt -0.32"], "one_electron_levels_in_the_gap_eV": {"HSE06": ["1.06: empty, 49% on Ge, 43% on Se, 7% on Pt"], "r²SCAN+rVV10 with spin–orbit coupling": ["0.64 (×2): empty"]}, "charge_correction_eV": 2.21, "nearest_atoms": ["Pt 0.00 0.00 1.29", "Ge 2.28 -0.11 0.61", "Ge -2.28 -0.11 0.61", "Se 0.00 -2.43 1.48", "Se 0.00 2.34 0.62", "Ge 0.00 -2.78 -0.96", "Ge 0.00 1.83 -1.91", "Se 2.00 0.13 -1.81", "Se -2.00 0.13 -1.80"], "next_states_found": [{"higher_by_eV": {"HSE06": 0.06}, "net_spin_μB": 0, "structure": "One Pt lies 0.39 Å beyond the sheet's outer plane of atoms, in a hollow, with 2 Ge at 2.36 and 2.39 Å and 2 Se at 2.41 and 2.45 Å. Of the host's atoms, these have drawn together: Ge–Se from 3.45 to 2.56 Å. Of the host's atoms, these have drawn apart: Ge–Se from 2.57 to 3.55 Å. The sheet bends by 0.3 Å across the cell."}, {"higher_by_eV": {"HSE06": 0.17}, "net_spin_μB": 0, "structure": "One Se lies 1.03 Å outwards and 1.31 Å sideways from a site of Se, with 1 Pt at 2.39 Å and 2 Ge at 2.45 and 2.66 Å. From it, that site's other neighbours are 2 Ge at 3.50 and 4.14 Å. One Pt lies 0.12 Å beyond the sheet's outer plane of atoms, in a hollow, with 2 Se at 2.39 and 2.49 Å and 3 Ge at 2.50 (×2) and 2.55 Å. The sheet bends by 0.3 Å across the cell."}]}, {"charge": 1, "method": "HSE06", "net_spin_μB": 1, "structure": "One Pt lies 0.38 Å beyond the sheet's outer plane of atoms, in a hollow, with 2 Ge at 2.40 Å and 2 Se at 2.42 and 2.46 Å. Of the host's atoms, these have drawn apart: Ge–Se from 2.57 to 3.32 Å and Ge–Se from 2.57 to 3.34 Å. The sheet bends by 0.3 Å across the cell.", "largest_moments_μB": ["Ge 0.12", "Ge 0.11", "Pt 0.10", "Se 0.07", "Se 0.07"], "Bader_charges_e": ["Pt -0.37"], "one_electron_levels_in_the_gap_eV": {"HSE06": ["0.45: up, filled, 49% on Se, 44% on Ge, 7% on Pt", "0.87: down, empty, 47% on Ge, 44% on Se, 9% on Pt"], "r²SCAN+rVV10 with spin–orbit coupling": ["0.12: filled", "0.38: empty", "1.22: empty", "1.26: empty", "1.40: empty"]}, "charge_correction_eV": 0.56, "nearest_atoms": ["Pt 0.00 0.00 1.48", "Ge 2.30 -0.13 0.82", "Ge -2.30 -0.13 0.83", "Se -0.01 -2.42 1.57", "Se 0.00 2.37 0.84", "Ge -0.01 -2.69 -0.90", "Ge -0.01 1.86 -1.68", "Se -2.00 0.17 -1.60", "Se 1.99 0.17 -1.61"], "next_states_found": [{"higher_by_eV": {"HSE06": 0.05}, "net_spin_μB": 1, "structure": "One Se lies 1.12 Å outwards and 0.84 Å sideways from a site of Se, with 1 Pt at 2.34 Å and 2 Ge at 2.53 and 2.85 Å. From it, that site's other neighbours are 2 Ge at 3.40 and 3.85 Å. One Pt lies 0.16 Å beyond the sheet's outer plane of atoms, in a hollow, with 2 Se at 2.34 and 2.50 Å and 3 Ge at 2.49 and 2.52 (×2) Å. The sheet bends by 0.3 Å across the cell."}]}, {"charge": 0, "method": "HSE06", "net_spin_μB": 0, "structure": "One Se lies 1.11 Å outwards and 0.87 Å sideways from a site of Se, with 1 Pt at 2.43 Å and 2 Ge at 2.54 and 2.56 Å. From it, that site's other neighbours are 1 Ge at 3.70 Å. One Pt lies 0.20 Å beyond the sheet's outer plane of atoms, in a hollow, with 3 Ge at 2.37, 2.47 and 2.52 Å and 2 Se at 2.43 and 3.07 Å. Of the host's atoms, these have drawn apart: Ge–Se from 2.57 to 3.33 Å. The sheet bends by 0.5 Å across the cell.", "Bader_charges_e": ["Se -0.59", "Pt -0.58"], "one_electron_levels_in_the_gap_eV": {"HSE06": ["1.67: empty, 45% on Ge, 38% on Se, 18% on Pt"], "r²SCAN+rVV10 with spin–orbit coupling": ["1.28 (×2): empty"]}, "nearest_atoms": ["Se 0.25 0.98 2.49", "Pt -0.53 -1.10 1.49", "Ge 0.02 -0.57 -0.85", "Ge -1.50 -3.05 0.57", "Ge 1.55 -2.52 1.46", "Ge -1.90 2.07 1.69", "Ge 2.41 2.15 1.76", "Se -3.41 -0.09 1.14", "Se 2.12 2.42 -0.72", "Se 2.04 -2.06 -0.96", "Se -1.59 2.51 -0.76", "Se -1.72 -2.37 -1.75", "Se 0.22 -4.71 0.86", "Se 4.01 0.12 1.51"], "next_states_found": [{"higher_by_eV": {"HSE06": 0.59}, "net_spin_μB": 0, "structure": "One Pt lies 0.38 Å beyond the sheet's outer plane of atoms, in a hollow, with 2 Se at 2.40 and 2.50 Å and 2 Ge at 2.42 Å. Of the host's atoms, these have drawn apart: Ge–Se from 2.57 to 3.37 Å (×2). The sheet bends by 0.2 Å across the cell."}]}, {"charge": -1, "method": "HSE06", "net_spin_μB": 1, "structure": "One Se lies 1.28 Å outwards and 1.03 Å sideways from a site of Se, with 1 Pt at 2.44 Å and 2 Ge at 2.54 Å. From it, that site's other neighbours are 1 Ge at 4.00 Å. One Pt lies 0.27 Å outwards and 1.14 Å sideways from a site of Se, with 3 Ge at 2.42, 2.44 and 2.47 Å and 1 Se at 2.44 Å. Of the host's atoms, these have drawn apart: Ge–Se from 2.57 to 3.30 Å. The sheet bends by 0.5 Å across the cell.", "largest_moments_μB": ["Pt 0.19", "Ge 0.19", "Se 0.19", "Ge 0.07", "Se 0.06"], "Bader_charges_e": ["Se -0.62", "Pt -0.68"], "one_electron_levels_in_the_gap_eV": {"HSE06": ["0.50: up, filled, 45% on Se, 41% on Ge, 13% on Pt", "1.22: down, empty, 43% on Ge, 40% on Se, 18% on Pt"], "r²SCAN+rVV10 with spin–orbit coupling": ["0.44: filled", "0.86: empty"]}, "charge_correction_eV": 0.59, "nearest_atoms": ["Se 0.16 1.04 2.75", "Pt -0.30 -1.05 1.57", "Ge 0.00 -0.73 -0.84", "Ge -1.59 -2.97 0.87", "Ge 1.57 -2.64 1.34", "Ge -2.07 1.88 1.86", "Ge 2.35 1.99 1.88", "Se 1.99 2.30 -0.59", "Se -3.62 -0.22 1.26", "Se -1.72 2.34 -0.60", "Se 2.01 -2.28 -1.12", "Se -1.85 -2.45 -1.54", "Se 3.89 -0.08 1.48", "Se 0.10 -4.78 0.99"], "next_states_found": [{"higher_by_eV": {"HSE06": 0.06}, "net_spin_μB": 1, "structure": "One Se lies 1.67 Å outwards and 1.06 Å sideways from a site of Se, with 2 Ge at 2.44 and 2.69 Å and 1 Pt at 2.45 Å. From it, that site's other neighbours are 1 Ge at 4.26 Å. One Pt lies 0.39 Å outwards and 0.93 Å sideways from a site of Se, with 1 Se at 2.45 Å and 4 Ge at 2.46 (×2), 2.60 and 2.64 Å. The sheet bends by 0.6 Å across the cell."}]}, {"charge": -2, "method": "HSE06", "net_spin_μB": 0, "structure": "One Se lies 1.40 Å outwards and 1.17 Å sideways from a site of Se, with 1 Pt at 2.45 Å and 2 Ge at 2.55 Å. From it, that site's other neighbours are 1 Ge at 4.31 Å. One Pt lies 0.12 Å outwards and 0.82 Å sideways from a site of Se, with 3 Ge at 2.41 and 2.44 (×2) Å and 1 Se at 2.45 Å. Of the host's atoms, these have drawn apart: Ge–Se from 2.57 to 3.33 Å (×2). The sheet bends by 0.5 Å across the cell.", "Bader_charges_e": ["Se -0.67", "Pt -0.79"], "one_electron_levels_in_the_gap_eV": {"HSE06": [], "r²SCAN+rVV10 with spin–orbit coupling": []}, "charge_correction_eV": 2.31, "nearest_atoms": ["Se 0.00 1.00 2.96", "Pt 0.00 -1.00 1.53", "Ge 0.00 -0.96 -0.88", "Ge 1.59 -2.81 1.24", "Ge -1.59 -2.81 1.25", "Ge 2.24 1.72 2.00", "Ge -2.25 1.72 2.00", "Se -1.86 2.12 -0.45", "Se 1.86 2.12 -0.46", "Se 1.97 -2.58 -1.25", "Se -1.97 -2.58 -1.25", "Se 3.80 -0.34 1.45", "Se -3.80 -0.34 1.45", "Se 0.00 -4.84 1.17"]}], "lowest_neutral_shapes_of_the_search": [{"method": "r²SCAN+rVV10, roughly, in the small cell", "above_the_lowest_eV": 0.0, "net_spin_μB": 0, "structure": "One Se lies 1.06 Å outwards and 0.91 Å sideways from a site of Se, with 1 Pt at 2.43 Å and 2 Ge at 2.53 Å. From it, that site's other neighbours are 1 Ge at 3.68 Å. One Pt lies 0.16 Å beyond the sheet's outer plane of atoms, in a hollow, with 3 Ge at 2.36, 2.46 and 2.52 Å and 1 Se at 2.43 Å. Of the host's atoms, these have drawn apart: Ge–Se from 2.56 to 3.25 Å. The sheet bends by 0.3 Å across the cell."}, {"method": "r²SCAN+rVV10, roughly, in the small cell", "above_the_lowest_eV": 0.47, "net_spin_μB": 0, "structure": "One Se lies 1.11 Å outwards and 0.73 Å sideways from a site of Se, with 1 Pt at 2.36 Å and 1 Ge at 2.53 Å. From it, that site's other neighbours are 2 Ge at 3.47 and 3.76 Å. One Pt lies 0.03 Å beyond the sheet's outer plane of atoms, in a hollow, with 2 Se at 2.36 and 2.48 Å and 3 Ge at 2.43, 2.50 and 2.68 Å. Of the host's atoms, these have drawn apart: Ge–Se from 2.56 to 3.19 Å. The sheet bends by 0.3 Å across the cell."}, {"method": "r²SCAN+rVV10, roughly, in the small cell", "above_the_lowest_eV": 0.58, "net_spin_μB": 0, "structure": "One Pt lies 0.39 Å beyond the sheet's outer plane of atoms, in a hollow, with 2 Ge at 2.40 Å and 2 Se at 2.41 and 2.53 Å. Of the host's atoms, these have drawn apart: Ge–Se from 2.56 to 3.40 Å (×2)."}, {"method": "r²SCAN+rVV10, roughly, in the small cell", "above_the_lowest_eV": 0.6, "net_spin_μB": 0, "structure": "One Pt lies 0.24 Å beyond the sheet's outer plane of atoms, in a hollow, with 2 Ge at 2.33 and 2.81 Å and 2 Se at 2.38 Å. Of the host's atoms, these have drawn apart: Ge–Se from 2.56 to 3.54 Å and Ge–Se from 2.56 to 3.58 Å."}], "run_times": ["r²SCAN+rVV10 single point in our DFT code (48 atoms): 20 s on 4 vCPUs (AMD EPYC).", "r²SCAN+rVV10 rough relaxations of the search, up to eight in turn, in our DFT code, 23 runs (49 atoms): 87 to 2,624 s each on 4 vCPUs (AMD EPYC 9755).", "relaxations with a learned potential, and not DFT (49 atoms): 3 s on one shared H100.", "r²SCAN+rVV10 single point in our DFT code, 7 runs (100 to 101 atoms): 56 to 306 s each on 16 vCPUs (AMD EPYC, AMD EPYC 9755, Intel Xeon).", "r²SCAN+rVV10 relaxation in our DFT code, 11 runs (101 atoms): 293 to 1,350 s each on 16 vCPUs (AMD EPYC 9755, Intel Xeon 6975P-C).", "HSE06 single point in our DFT code (100 atoms): 10 s on one H200.", "HSE06 relaxation in our DFT code, 19 runs (101 atoms): 14 to 45 s each on one H100.", "HSE06 search for a lower electronic state in our DFT code, 8 runs (101 atoms): 35 to 45 s each on one H100.", "r²SCAN+rVV10 search for a lower electronic state in our DFT code, in which at least one calculation stopped for want of memory, 2 runs (101 atoms): 545 to 590 s each on 16 vCPUs (AMD EPYC 9755).", "r²SCAN+rVV10 search for a lower electronic state in our DFT code, 2 runs (101 atoms): 18 to 25 s each on one H100.", "screened hybrid single point in our DFT code (100 atoms): 41 s on one H200.", "screened hybrid single point with a search for a lower electronic state in our DFT code, 5 runs (101 atoms): 66 to 180 s each on one H100.", "rev-vdW-DF2 single point in our DFT code (100 atoms): 35 s on 16 vCPUs (AMD EPYC).", "rev-vdW-DF2 relaxation with a search for a lower electronic state in our DFT code, 5 runs (101 atoms): 175 to 816 s each on 16 vCPUs (AMD EPYC 9755).", "r²SCAN+rVV10 spin–orbit single point in our DFT code (100 atoms): 13 s on one H200.", "r²SCAN+rVV10 spin–orbit single point with a search for a lower electronic state in our DFT code, 5 runs (101 atoms): 24 to 44 s each on one H100.", "r²SCAN+rVV10 search for a lower electronic state in our DFT code, 6 runs (101 atoms): 543 to 1,011 s each on 16 vCPUs (AMD EPYC 9755)."]}